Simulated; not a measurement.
{"formula": "HfSn(PO4)2", "space_group": "C2/m", "property": "Seebeck coefficient against doping and temperature", "of": {"carriers": "electrons"}, "method": {"name": "Boltzmann equation at a constant relaxation time, on r²SCAN's bands with spin–orbit coupling", "program": "The DFT code and BoltzTraP2 26.3.1", "known_error": "In our only tests with gaps over 1 eV in r²SCAN, on three oxides and TiCoSb, whose gaps reach 2.2 eV, it fell short of all 14 measured coefficients, typically by a third."}, "notes": ["BoltzTraP2 interpolated the bands from 285 k-points that symmetry leaves distinct, and misses further points near the edges by about 1 meV.", "Each mass is that of one parabolic band with as many electrons and the same conductivity or Seebeck coefficient.", "While one sign of carrier conducts, the coefficient depends on how the relaxation time changes with energy, and not on its length. The second set of values has scattering in proportion to the density of states, which in doped crystals missed measurements by more, nearly always falling short, and sometimes had the wrong sign.", "Doping only moves the Fermi level in the static crystal's bands, which is crude at 10²¹ per cm³. Phonon drag and polarons are left out, and whether the crystal can be so doped or so heated isn't calculated.", "The remaining notes are on the crystal's structure and ground state.", "The gap in r²SCAN is typically 20 to 30% too narrow, by our tests."], "caution": "Some of these results are doubtful; see the notes after them.", "structure": {"cell": {"a": 8.341, "b": 5.349, "c": 7.483, "beta": 89.74}, "sites": [["Hf", "2a", 0, 0, 0], ["Sn", "2c", 0, 0, 0.5], ["P", "4i", 0.3559, 0, 0.7721], ["O", "4i", 0.2329, 0, 0.9249], ["O", "4i", 0.2845, 0, 0.5877], ["O", "8j", 0.0371, 0.2639, 0.2017]], "relaxed_in": "r²SCAN", "starting_structure": "a calculated one from the Alexandria database"}, "values": {"net_doping_per_cm3": [1e+18, 1e+19, 1e+20, 1e+21], "seebeck_coefficient_microvolt_per_K": {"300 K": [-739, -541, -342, -143], "600 K": [-781, -582, -384, -182], "900 K": [-799, -600, -401, -199]}, "seebeck_coefficient_with_scattering_by_density_of_states_microvolt_per_K": {"300 K": [-735, -537, -340, -154], "600 K": [-793, -595, -396, -197], "900 K": [-814, -615, -417, -215]}, "seebeck_coefficient_by_axis_microvolt_per_K": {"best conducting": {"300 K": [-744, -546, -348, -148], "600 K": [-783, -584, -386, -182], "900 K": [-797, -598, -400, -196]}, "second": {"300 K": [-731, -532, -334, -134], "600 K": [-782, -583, -385, -186], "900 K": [-807, -608, -410, -210]}, "third": {"300 K": [-697, -498, -299, -88], "600 K": [-743, -545, -346, -149], "900 K": [-800, -602, -404, -216]}}, "conductivity_over_relaxation_time_1e18_per_ohm_m_s": {"300 K": [0.0089, 0.089, 0.88, 8.3], "600 K": [0.0076, 0.076, 0.76, 7.2], "900 K": [0.0067, 0.067, 0.66, 6.3]}, "conductivity_over_relaxation_time_by_axis_1e18_per_ohm_m_s": {"best conducting": {"300 K": [0.021, 0.21, 2.0, 20], "600 K": [0.018, 0.18, 1.8, 17], "900 K": [0.016, 0.16, 1.6, 15]}, "second": {"300 K": [0.0044, 0.044, 0.43, 3.9], "600 K": [0.0036, 0.036, 0.36, 3.4], "900 K": [0.0032, 0.032, 0.32, 3.1]}, "third": {"300 K": [0.0018, 0.018, 0.17, 1.3], "600 K": [0.0011, 0.011, 0.1, 0.85], "900 K": [0.00084, 0.0083, 0.083, 0.74]}}, "fermi_level_above_the_conduction_band_bottom_eV": {"300 K": [-0.17, -0.11, -0.05, 0.03], "600 K": [-0.38, -0.26, -0.14, 0.0], "900 K": [-0.6, -0.42, -0.24, -0.04]}, "conductivity_mass_in_electron_masses": {"300 K": [3.2, 3.2, 3.2, 3.4], "600 K": [3.7, 3.7, 3.7, 3.9], "900 K": [4.2, 4.2, 4.3, 4.5]}, "seebeck_mass_in_electron_masses": {"300 K": [6.7, 6.7, 6.6, 5.7], "600 K": [4.6, 4.6, 4.6, 4.1], "900 K": [3.5, 3.5, 3.5, 3.2]}, "highest_power_factor_over_relaxation_time_1e10_W_per_m_K2_s": {"300 K": 18, "600 K": 24, "900 K": 25}, "doping_at_that_power_factor_per_cm3": {"300 K": 7e+20, "600 K": 9e+20, "900 K": 1e+21}, "seebeck_coefficient_at_that_power_factor_microvolt_per_K": {"300 K": -180, "600 K": -188, "900 K": -199}, "gap_of_these_bands_eV": 4.22}, "ground_state": {"method": "r²SCAN", "program": "dft", "energy_above_hull_meV_per_atom": 55, "magnetic_order": "none"}, "notes_on_the_results": {"notes": ["The bands have a gap of 4.22 eV, against a gap of 4.28 eV without spin–orbit coupling.", "Within 0.3 eV of their bottom, the conduction bands have minima at the zone-boundary point k = (0.5, 0.5, 0) (one valley). Here k is in the reciprocal axes of the conventional cell. Valleys with a barrier of under 15 meV between them count as one.", "The values without an axis are for grains of all orientations side by side. In so low a symmetry the axes are the conductivity's principal ones, which are found anew at each doping and temperature. It can conduct under 5% as well along the third as it does at best, so the coefficient there is of little use.", "The highest power factor is sought among the dopings of 10¹⁷ to 10²¹ per cm³ that give the coefficient the carriers' own sign, and leave the Fermi level within 0.5 eV of the gap. At 900 K it is still rising at one of those limits."]}, "run_times": {"this_property": ["r²SCAN+SOC single point with band energies, 2 runs (12 atoms, 63 k-points): 19 s (bands at 72 k-points) and 35 s (bands at 249 k-points) on 16 vCPUs (AMD EPYC).", "BoltzTraP2, band interpolation and Boltzmann transport (12 atoms, 8 bands, 285 irreducible k-points): 5 s on 4 vCPUs (AMD EPYC).", "BoltzTraP2, band interpolation and search for valleys (12 atoms, 8 bands, 285 irreducible k-points): 2 s on 4 vCPUs (AMD EPYC).", "Together these used 15 vCPU-minutes."]}}